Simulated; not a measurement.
{"formula": "CsPbRhCl6", "space_group": "P312", "property": "refractive index and optical absorption", "method": {"name": "r²SCAN+rVV10 by independent particles, moved to HSE06's gap, without excitons, local fields, phonons or spin–orbit coupling", "program": "dft", "known_error": "In our tests on 54 crystals with direct gaps over 1.2 eV, it missed the refractive index measured below the gap by 3% on average, while Abbe numbers were about a quarter too high, and absorption near the edge was often only half the measured."}, "notes": ["If p, d or f levels of Pb form a band edge, spin–orbit coupling mixes them, which can brighten a weak or forbidden transition, though not one that parity forbids, and can shrink the spread between polarisations.", "If this gap lies between the filled and the empty d levels of Rh, excitations within that shell can absorb light far below it.", "The onsets share the error of HSE06's gap. In our tests on 13 compounds of Ru, Rh or Os without moments, to which it gave under 2.3 eV, HSE06's gap was always wider than the measured one, by 0.35 eV on average.", "In our tests on five halides of Tl or Pb, HSE06's gap with the coupling was 0.4 to 1.0 eV narrower than the measured one.", "Coordinates of k are in the reciprocal axes of the conventional cell.", "The remaining notes are on the crystal's structure and ground state.", "In our tests on compounds of Rh, Ir, Pd, Pt or Au with oxygen or a halogen, the gap in r²SCAN+rVV10 was typically 30 to 50% narrower than HSE06's, which may itself be too wide."], "caution": "Some of these results are doubtful; see the notes after them.", "structure": {"cell": {"a": 6.911, "c": 7.347}, "sites": [["Cs", "1a", 0, 0, 0], ["Pb", "1d", "1/3", "2/3", 0.5], ["Rh", "1f", "2/3", "1/3", 0.5], ["Cl", "6l", 0.3931, 0.0576, 0.6901]], "relaxed_in": "r²SCAN+rVV10", "starting_structure": "a calculated one from the Alexandria database"}, "values": {"refractive_index_at_long_wavelengths": 1.83, "electronic_permittivity": 3.34, "refractive_index_at_589_nm": 1.88, "refractive_index_at_589_nm_by_polarisation": {"across c": 1.9, "along c": 1.85}, "birefringence_at_long_wavelengths": 0.047, "birefringence_at_589_nm": 0.055, "abbe_number": 20, "onset_of_direct_absorption_at_1_per_μm_eV": 3.11, "onset_above_band_gap_eV": 0.12, "onset_of_direct_absorption_at_10_per_μm_eV": 4.96, "direct_absorption_at_589_nm_per_μm": 0, "efficiency_of_an_ideal_solar_cell_0.5_μm_thick_by_direct_absorption_percent": 2.2}, "ground_state": {"method": "r²SCAN+rVV10", "program": "dft", "energy_above_hull_meV_per_atom": 97, "magnetic_order": "none"}, "notes_on_the_results": {"notes": ["Every transition is moved up by 1.14 eV, which makes the least direct gap 3.05 eV, as in HSE06. The band gap in HSE06 is 3.00 eV, and without phonons nothing is absorbed between the two.", "The transition across r²SCAN+rVV10's least direct gap, at a point near k = (0.67, −0.33, 0.17), is forbidden or nearly so: its Kane energy 2|p|²/m is under 0.01 eV. No transition at that point up to 3.0 eV higher has a mean Kane energy of 1 eV.", "Some polarisation reaches 1 per μm at 3.10 eV, and at 3.24 eV all of them do, a spread of 0.14 eV. By axis, it is first reached at 3.10 eV across c and 3.24 eV along c.", "Up to 10 eV, the mean ε₂, smoothed by 0.1 eV, has 6 peaks, of which the lowest in energy and the most prominent are 0.28 at 3.6 eV, 4.5 at 5.3 eV, 7.8 at 6.5 eV and 3.0 at 7.3 eV.", "Sunlight (AM1.5G) offers 1.9 mA/cm² above the band gap of 3.00 eV, of which a film 500 nm thick on a mirror, with no reflection at its front, absorbs 0.9 by direct transitions. With only the radiative loss of a perfect absorber with that gap, a film's efficiency would be 2.2%.", "Spin–orbit coupling, which is left out, narrows the least direct gap by 0.09 eV, and may move the onsets by as much."]}, "run_times": {"this_property": ["HSE06 single point with band energies (9 atoms, 48 k-points, bands at 4 k-points): 45 s on 16 vCPUs (Intel Xeon).", "r²SCAN+rVV10 single point with independent-particle optics (9 atoms, 4×4×4 k-mesh, 99 bands, k·p interpolation between the k-points): 50 s on 4 vCPUs (Intel Xeon).", "r²SCAN+rVV10 single point with independent-particle optics (9 atoms, 4×4×4 k-mesh, 1 k-point for the optics, 24 empty bands): 39 s on 4 vCPUs (Intel Xeon).", "Together these used 18 vCPU-minutes."]}}